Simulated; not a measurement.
{"formula": "V6AlSn", "space_group": "Pm-3", "property": "Mössbauer parameters", "of": {"nucleus": "119Sn"}, "method": {"name": "r²SCAN", "program": "dft", "known_error": "In our tests its isomer shifts missed 27 measured ones by 0.12 mm/s on average, and its splittings were typically a quarter off, and too large for tin(II)."}, "notes": ["The parameters are for atoms at rest. Velocities are for the γ ray of 23.87 keV. The splitting has the sign of eQVzz, for the excited level's tabulated quadrupole moment Q of −132 mb (Stone, IAEA, INDC(NDS)-0833, 2021).", "The hyperfine field rests on the calculated magnetic order, leaves out its orbital and dipolar parts, and isn't given as a value. At Sb in Pd₂MnSb it was 15% too large (Phys. Rev. C 13, OSTI 7362589).", "The isomer shift is against CaSnO₃ or SnO₂, from the density at the nucleus by a straight line that is fitted to the measured shifts of 27 sites. How well it ranks similar crystals hasn't been tested.", "Spin–orbit coupling is left out, which can move the gradients at and beside Sn. In our tests it moved some heavy elements' by next to nothing, and Bi's in Bi₂Se₃ by over half.", "The gradients are those of the magnetic state, whose order, uneven filling of the orbitals or slight distortion can give a site a gradient or an asymmetry that the structure's symmetry forbids.", "The remaining notes are on the crystal's structure and ground state.", "r²SCAN can give a metal moments that are too large, or that the real one lacks, and can choose the wrong order."], "caution": "The crystal's structure or ground state is in some doubt; see the notes after the results.", "values": {"sites": {"Sn": {"isomer_shift_mm_per_s": 1.48, "quadrupole_splitting_mm_per_s": -0.09, "Vzz_1e21_V_per_m2": 1.12, "asymmetry": 0, "Vzz_axis": "along ⟨111⟩", "contact_hyperfine_field_T": null}}}, "structure": {"cell": {"a": 4.94}, "sites": [["V", "6f", 0.2429, 0, 0.5], ["Al", "1a", 0, 0, 0], ["Sn", "1b", 0.5, 0.5, 0.5]], "relaxed_in": "r²SCAN", "starting_structure": "a calculated one from the Materials Project"}, "ground_state": {"method": "r²SCAN", "program": "dft", "energy_above_hull_meV_per_atom": 59, "magnetic_order": "antiferromagnetic"}, "notes_on_the_results": {"notes": ["At Sn the calculation gives a contact hyperfine field of zero.", "By Löwdin's projections, Sn's valence shell holds 1.34 s and 3.43 p electrons, of which the p orbital along the axis of Vzz holds 1.15 electrons, and the two across it 1.14 each on average. These counts move charge from anions to cations, so they compare only between sites with like neighbours, and to about 0.03 electron. In our tests an imbalance of under 0.2 electron followed the gradient poorly. In a few test crystals an s electron was worth about +3.6 mm/s of shift, and a p electron −0.4.", "The structure's symmetry would allow no gradient at Sn, but the magnetic order, or a distortion too slight to be shown, breaks that symmetry.", "The remaining notes are on the crystal's structure and ground state.", "In its magnetic order, a distortion strains the crystal by up to 0.6% and shifts atoms by up to 0.05 Å, which is averaged out in the structure that is given."]}, "run_times": {"this_property": ["r²SCAN single point with electric field gradients, 2 runs (8 atoms, spin-polarised): 1.7 min (1,458 k-points) and 3.0 min (3,456 k-points) on 16 vCPUs (AMD EPYC).", "r²SCAN single point (8 atoms, 686 k-points, spin-polarised): 48 s on 16 vCPUs (AMD EPYC).", "Together these used 88 vCPU-minutes."]}}